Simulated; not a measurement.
{"formula": "Bi2ZnB2O7", "space_group": "Pba2", "property": "relaxed structure and ground state", "method": {"name": "r²SCAN+rVV10", "program": "dft", "spin_orbit_shift_from": {"band gap": "r²SCAN+rVV10+SOC", "formation energy": "r²SCAN+rVV10+SOC"}, "in_general": "The crystal is relaxed with density functional theory in a plane-wave PAW code, using r²SCAN+rVV10, with spin. That is r²SCAN, a meta-GGA functional, with the nonlocal rVV10 term for dispersion forces. DFT starts from a learned potential's guess (PET-MAD or PET-OMat) where that lies near the starting structure, and from the starting structure too where the guess goes far. A few collinear magnetic orders are tried wherever a moment survives, and the relaxation keeps the starting symmetry unless such an order lowers it. All this is at 0 K, for perfectly ordered crystals, without zero-point energy, spin–orbit coupling or a Hubbard U.", "caveats": ["The edges weren't searched for, so the gap with spin–orbit coupling may be narrower."]}, "values": {"volume_Å3_per_atom": 12.01, "density_g_per_cm3": 7.11, "formation_energy_eV_per_atom": -1.986, "cohesive_energy_eV_per_atom": 5.26, "band_gap_eV": 2.89, "least_direct_gap_eV": 3.1, "formation_energy_with_spin_orbit_eV_per_atom": -1.908, "band_gap_with_spin_orbit_eV": 2.62, "magnetic_order": "none"}, "structure": {"cell": {"a": 10.784, "b": 10.934, "c": 4.89}, "sites": [["Bi", "4c", 0.0139, 0.186, 0], ["Bi", "4c", 0.1795, 0.5304, -0.0026], ["Zn", "4c", 0.2404, 0.2584, 0.5095], ["B", "4c", 0.0153, 0.6275, 0.455], ["B", "4c", 0.1162, 0.9798, 0.497], ["O", "2a", 0, 0, 0.6226], ["O", "2b", 0, 0.5, 0.3638], ["O", "4c", 0.0212, 0.6407, 0.7516], ["O", "4c", 0.0859, 0.2971, 0.3312], ["O", "4c", 0.1309, 0.6724, 0.3126], ["O", "4c", 0.1342, 0.0217, 0.24], ["O", "4c", 0.1989, 0.9154, 0.646], ["O", "4c", 0.1995, 0.1737, 0.8429]], "relaxed_in": "r²SCAN+rVV10", "starting_structure": "a measured one from the Crystallography Open Database", "before_relaxation": {"space_group": "Pba2", "cell": {"a": 10.823, "b": 11.016, "c": 4.884}, "sites": [["Bi", "4c", 0.0155, 0.1881, 0], ["Bi", "4c", 0.1813, 0.5331, 0.002], ["Zn", "4c", 0.2403, 0.2593, 0.5101], ["B", "4c", 0.0143, 0.626, 0.4534], ["B", "4c", 0.1162, 0.9792, 0.4934], ["O", "2a", 0, 0, 0.6204], ["O", "2b", 0, 0.5, 0.3654], ["O", "4c", 0.0214, 0.6423, 0.7556], ["O", "4c", 0.0863, 0.3003, 0.3263], ["O", "4c", 0.1303, 0.672, 0.3135], ["O", "4c", 0.1362, 0.0229, 0.2442], ["O", "4c", 0.1957, 0.912, 0.6478], ["O", "4c", 0.1997, 0.1749, 0.8457]]}}, "measured": ["Measured at an unlisted temperature: a = 10.823 Å, b = 11.016 Å and c = 4.884 Å (Li et al., Crystal Growth & Design, 2009; COD 4509555). The relaxed volume is 1.0% smaller. In the measured cell, the relaxed fractional coordinates put every atom within 0.06 Å of its measured place."], "notes_on_the_results": {"notes": ["Relaxed Bi₂ZnB₂O₇: space group Pba2, 48 atoms in the primitive cell, 12.01 Å³ per atom, 7.11 g/cm³", "Neighbours: Bi1 has 8 O at 2.15 to 3.08 Å [2 more O at 3.57 to 3.66 Å]. Bi2 has 6 O at 2.18 to 2.66 Å [2 more O at 3.10 to 3.19 Å]. Zn has 4 O (3 at 1.93 and 1 at 1.95 Å) [ZnO₄ tetrahedron, angles 102 to 120°]. B1 has 4 O at 1.46 to 1.51 Å. B2 has 3 O (2 at 1.35 and 1 at 1.41 Å). O1 and O2 have 2 B at 1.41 to 1.47 Å (128 to 145° apart) and 2 Bi at 2.66 to 2.75 Å. O3 has 1 B at 1.46 Å and 2 Bi at 2.28 and 2.41 Å. O4 has 1 B at 1.50 Å, 1 Zn at 1.93 Å (B–O–Zn 125°) and 1 Bi at 2.17 Å. O5 has 1 B at 1.51 Å, 1 Zn at 1.93 Å (B–O–Zn 121°) and 2 Bi at 2.25 and 2.68 Å. O6 has 1 B at 1.35 Å and 3 Bi (1 at 2.34, 1 at 2.51 and 1 at 3.01 Å). O7 has 1 B at 1.35 Å, 1 Zn at 1.95 Å (B–O–Zn 120°) and 1 Bi at 2.50 Å. O8 has 1 Zn at 1.93 Å and 2 Bi at 2.15 and 2.18 Å. The shortest Bi–B distance is 3.03 Å, Bi–Zn 3.51 Å and Bi–Bi 3.72 Å.", "Formation energy: −1.986 eV per atom, from rhombohedral Bi (space group R-3m), hcp Zn (space group P6_3/mmc), α-rhombohedral B (space group R-3m) and O₂ molecules.", "Magnetism: no moments survive from a start with parallel spins.", "Band gap (r²SCAN+rVV10): 2.89 eV, indirect, from Γ to the zone-boundary point k = (0, 0, 0.5). The least direct gap is 3.10 eV, at the zone-boundary point k = (0, 0, 0.5). Here k is in the reciprocal axes of the conventional cell.", "Band gap in r²SCAN+rVV10, with spin–orbit coupling: 2.62 eV, against 2.89 eV without it. The edges weren't searched for, so the gap with it may be narrower. With it the least direct gap is 2.83 eV.", "In r²SCAN+rVV10 the coupling raises the formation energy by 0.078 eV per atom, to −1.908."]}, "run_times": {"this_calculation": ["The learned potential PET-MAD, first guess at the structure, which DFT may not use (48 atoms): 22 s on 4 vCPUs (AMD EPYC).", "r²SCAN+rVV10 single point, 2 runs (48 atoms): 42 s (16 k-points, spin-polarised) and 78 s (72 k-points) on 16 vCPUs (AMD EPYC).", "r²SCAN+rVV10 single point (48 atoms, 12 k-points): 39 s on 4 vCPUs (AMD EPYC).", "r²SCAN+rVV10 relaxation (48 atoms, 16 k-points, 9 steps): 2.0 min on 16 vCPUs (AMD EPYC).", "r²SCAN+rVV10 single point with band energies, 2 runs (48 atoms, 24 k-points): 29 s (bands at 16 k-points) and 59 s (bands at 54 k-points) on 16 vCPUs (AMD EPYC).", "r²SCAN+rVV10+SOC single point with band energies (48 atoms, 12 k-points, bands at 15 k-points): 6.9 min on 16 vCPUs (AMD EPYC).", "Together these used 3.4 vCPU-hours."]}}